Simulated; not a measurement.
{"formula": "Ac2TiN3H", "space_group": "Immm", "property": "relaxed structure and formation energy", "method": {"name": "r²SCAN", "program": "dft", "known_error": "On compounds other than oxides and halides in our tests, it missed measured formation enthalpies by 0.06 eV per atom and volumes by 1.6% on average."}, "notes": ["A learned potential took the relaxation's first steps, and DFT finished it. No distortion of lower symmetry was looked for, except any that an order of spins or orbitals brings, so the crystal may be unstable against one.", "The values with spin–orbit coupling rest on a further run, with no atom moved. All the others leave it out.", "The hull is built from a list of measured and predicted phases of these elements, in the same method. Most of those were relaxed by a learned potential and then loosely by DFT, which in a few left the potential's cell as it was.", "In our tests the cohesive energies of 22 transition metals missed by 0.4 eV per atom on average, and a compound carries its elements' errors in proportion.", "A label such as N1 counts that element's sites, in the structure's order.", "Our list of phases has no other structure of this formula, so none was compared.", "Actinium has no stable isotope, so this crystal is radioactive."], "caution": "Some of these results are doubtful; see the notes after them.", "values": {"formation_energy_eV_per_atom": -1.367, "energy_above_hull_meV_per_atom": 4, "cohesive_energy_eV_per_atom": 5.43, "band_gap_eV": 0.25, "gap_is_direct": true, "least_direct_gap_eV": 0.25, "density_g_per_cm3": 8.65, "volume_Å3_per_atom": 14.94, "magnetic_order": "none", "formation_energy_with_spin_orbit_eV_per_atom": -1.365, "band_gap_with_spin_orbit_eV": 0.24, "least_direct_gap_with_spin_orbit_eV": 0.24, "dimensions_of_bonding": 3, "is_polar": false, "nearest_neighbours_Å": {"Ti–H": 1.92, "Ti–N": 2.03, "Ac–N": 2.66}, "neighbours": {"Ac": "7 N (1 at 2.66, 2 at 2.75 and 4 at 2.80 Å), 2 H at 2.83 Å, 4 Ti at 3.42 Å and 9 Ac at 3.84 to 4.06 Å", "Ti": "2 H at 1.92 Å, 4 N (2 at 2.03 and 2 at 2.08 Å) and 8 Ac at 3.42 Å [TiH₂N₄ octahedron]", "N1": "2 Ti at 2.03 Å (180° apart) and 4 Ac at 2.75 Å", "N2": "1 Ti at 2.08 Å and 5 Ac (1 at 2.66 and 4 at 2.80 Å)", "H": "2 Ti at 1.92 Å (180° apart) and 4 Ac at 2.83 Å"}, "shortest_distances_of_other_pairs_Å": {"Ti–Ti": 3.84}, "lowest_mixture_of_other_formulas": [{"formula": "Ac3Ti2N6", "space_group": "I4/mmm", "share_of_atoms": 0.524, "formation_energy_eV_per_atom": -1.551, "structure_is_from": "Alexandria"}, {"formula": "AcN", "space_group": "P6_3mc", "share_of_atoms": 0.191, "formation_energy_eV_per_atom": -1.291, "structure_is_from": "the Materials Project"}, {"formula": "AcH3", "space_group": "Fm-3m", "share_of_atoms": 0.191, "formation_energy_eV_per_atom": -0.675, "structure_is_from": "the Materials Project"}, {"formula": "TiN", "space_group": "Fm-3m", "share_of_atoms": 0.095, "formation_energy_eV_per_atom": -1.943, "structure_is_from": "the Materials Project"}], "energy_above_that_mixture_meV_per_atom": 4}, "structure": {"cell": {"a": 3.836, "b": 4.064, "c": 13.413}, "sites": [["Ac", "4i", 0, 0, 0.3532], ["Ti", "2a", 0, 0, 0], ["N", "2d", 0.5, 0, 0.5], ["N", "4i", 0, 0, 0.1547], ["H", "2b", 0, 0.5, 0.5]], "relaxed_in": "r²SCAN", "before_relaxation": {"source": "a calculated one from the Alexandria database", "space_group": "Immm", "cell": {"a": 3.842, "b": 4.075, "c": 13.429}, "sites": [["Ac", "4i", 0, 0, 0.3533], ["Ti", "2a", 0, 0, 0], ["N", "2d", 0.5, 0, 0.5], ["N", "4i", 0, 0, 0.1555], ["H", "2b", 0, 0.5, 0.5]]}}, "notes_on_the_results": {"notes": ["With a gap as narrow as this crystal's, r²SCAN can put the wrong valley lowest, as it does in Ge.", "Through its 7 N and 2 H, Ac shares faces with 5 Ac and 4 Ti, edges with 4 Ac, and corners with 8 Ac and 1 Ti. Through its 4 N and 2 H, Ti shares faces with 8 Ac, and corners with 2 Ac and 4 Ti (Ti–H/N–Ti 180°).", "The formation energy is relative to fcc Ac, ω-Ti (lower in r²SCAN than its usual form), N₂ molecules and H₂ molecules.", "No moments survive from a start with parallel spins.", "The band gap is direct, at the zone-boundary point k = (0.5, 0, 0.5). Here k is in the reciprocal axes of the conventional cell.", "Spin–orbit coupling changes the gap by at most a third, and on average narrows the direct gaps by under a third of the least one, so the bands are taken not to be inverted by it.", "In r²SCAN, a gap as narrow as this crystal's is often half the real one, or less."]}, "run_times": {"relaxation_and_ground_state": ["The learned potential PET-MAD, first guess at the structure, which DFT may not use (7 atoms): 17 s on 4 vCPUs (AMD EPYC).", "r²SCAN single point, 6 runs (7 atoms): from 6 s (392 k-points) to 25 s (120 k-points, spin-polarised) on 4 vCPUs, summing to 66 s.", "r²SCAN relaxation (7 atoms, 240 k-points, 9 steps): 34 s on 4 vCPUs (AMD EPYC).", "r²SCAN single point with band energies, 3 runs (7 atoms, 240 k-points): from 9 s (bands at 11 k-points) to 32 s (bands at 222 k-points) on 4 vCPUs (Intel Xeon), summing to 62 s.", "r²SCAN+SOC single point with band energies (7 atoms, 144 k-points, bands at 11 k-points): 38 s on 4 vCPUs (Intel Xeon).", "r²SCAN+SOC single point with band energies (7 atoms, 144 k-points, with a search for the band edges over many further k-points): 21 s on 16 vCPUs (AMD EPYC).", "Together these used 20 vCPU-minutes."]}}